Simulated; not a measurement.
{"material": "Mg₅Ga₂ on ZnO(0001)", "family": "contacts to zinc oxide and gallium oxide", "design": {"semiconductor": "ZnO", "face": "(0001)", "contact": "Mg5Ga2"}, "name": "Mg₅Ga₂ on ZnO(0001)", "semiconductor": "ZnO", "semiconductor_face": "(0001)", "contact": "Mg5Ga2", "contact_structure": "relaxed from COD 1522852", "contact_space_group": "Ibam", "spin": "none, so any magnetic order is left out", "terminating_element": null, "segregated_element": null, "method": "Periodic cells of alternating semiconductor and contact, each with two interfaces and its own orientation of the contact, which takes the strain. The learned potential PET-MAD chose each cell's endings and arrangement. Our DFT code then relaxed all but the semiconductor's middle in r²SCAN (PAW, 480 eV). A barrier joins r²SCAN's Fermi level to the bulk's HSE06 band edges through the electrostatic potential in that middle, with spin–orbit coupling in the valence edge. It is the named face's, and the interface energy is the mean of that face's and the opposite one's. The interface energy is against the bulk semiconductor and the strained contact, whose strain energy is the learned potential's, at the chemical potentials given, which are in the middle of any range that is left free, and against the pure element for any added atoms. That with no reservoir has each cell at the potentials that favour it least, of those that the two crystals allow. A relaxation has settled once its forces are under 0.12 eV/Å and the next step promises under 0.03 eV, or once they are under 0.35 eV/Å and two steps have gained under 0.03 eV.", "check_against_measurements": {"summary": "This method failed its comparison with measurements on such contacts. Against published electron barriers of 28 contacts on ZnO and β-Ga₂O₃, it was 0.57 eV off (root mean square), and 0.28 eV too low on average. The difference between two contacts was 0.75 eV off, which is worse than the 0.25 eV of predicting none, as it makes barriers vary with the metal far more than measured ones do. Compounds and interface energies are unchecked. That comparison came before the search was made to favour stoichiometric faces, and a rerun of most of its cases was still worse than predicting none. The calculated gaps of ZnO and β-Ga₂O₃ are only 2.50 and 4.19 eV, against a measured 3.35 (as quoted in Allen's thesis, University of Canterbury, 2008) and 4.88 (as quoted by Mock et al., Physical Review B 96, 245205, 2017), so hole barriers are probably too low. So these values are this method's, and aren't known to be a real contact's.", "properties": {}}, "notes": ["on this polar face the barrier is rough, as the potential's slope in the semiconductor's middle is followed in a straight line to the face", "every interface is clean and at 0 K; the search lets the outer 3 to 4 Å of each crystal mix, which for a reactive metal can take up most or all of the contact, as that may be only 11 Å thick", "the search is short and can miss the lowest arrangement, and the barriers have no image lowering or band bending", "the k-mesh is shifted to leave out the zone's centre, so states at a band's very edge aren't sampled; a negative barrier means that the Fermi level lies in the band, and its size is rough", "VASP supplied the band edges' small steps from the k-mesh to the true extrema, and the spin–orbit shift", "in choosing the cells, any more or less O than a stoichiometric face has was priced at whichever end of the semiconductor's range of chemical potentials favours it least", "the search could add or remove outer atoms, so the element that meets the contact needn't be the one that usually ends this face"], "caution": "Some of these results are doubtful; see the notes after them.", "electron_barrier_eV": -0.88, "hole_barrier_eV": 3.38, "hse06_band_gap_eV": 2.5, "interface_energy_J_per_m2": -4.16, "interface_energy_with_no_reservoir_J_per_m2": -2.27, "values_are": "means over the cells", "cells_without_a_result": 0, "barrier_standard_error_eV": 0.67, "barrier_standard_error_is": "from these cells' scatter", "chemical_potentials_against_the_elements_eV": {"Zn": -1.64, "O": -1.64, "Mg": -0.1, "Ga": -0.25}, "cells": [{"contact_face": "(010)", "contact_strains_percent": [-6.3, -6.8], "area_angstrom2": 36.3, "formula": "Ga6Mg22O41Zn36", "electron_barrier_eV": -0.22, "hole_barrier_eV": 2.72, "interface_energy_J_per_m2": -4.5, "rough_electron_barrier_at_the_opposite_face_eV": -0.05, "depth_of_the_deepest_atom_whose_bonding_differs_from_the_bulks_angstrom": 5.5, "k_mesh": [6, 4, 1], "largest_force_eV_per_angstrom": 0.102, "relaxation_settled": true, "thickest_mixed_layer_angstrom": 3.3, "contact_atoms": 28, "contact_atoms_over_3.6_angstrom_from_the_semiconductors": 10, "structure_from_the_learned_potential": {"lattice_angstrom": [[0.0, 5.61, 0.0], [-6.478, 0.0, 0.0], [0.636, 0.533, 40.201]], "species": ["Ga", "Ga", "O", "Mg", "Mg", "Mg", "O", "O", "O", "O", "Mg", "Mg", "Mg", "Mg", "Zn", "Zn", "Zn", "Zn", "O", "O", "O", "O", "Zn", "Zn", "Zn", "Zn", "O", "O", "O", "O", "Zn", "Zn", "Zn", "Zn", "O", "O", "O", "O", "Zn", "Zn", "Zn", "Zn", "O", "O", "O", "O", "Zn", "Zn", "Zn", "Zn", "O", "O", "O", "O", "Zn", "Zn", "Zn", "Zn", "O", "O", "O", "O", "Zn", "Zn", "Zn", "Zn", "Zn", "Zn", "Zn", "Zn", "O", "O", "O", "O", "Zn", "Zn", "Zn", "Zn", "O", "O", "O", "O", "Mg", "Mg", "Mg", "Mg", "O", "O", "O", "O", "Mg", "Mg", "Mg", "Ga", "Ga", "Mg", "Mg", "Mg", "Mg", "Ga", "Ga", "Mg", "Mg", "Mg", "Mg"], "cartesian_positions_angstrom": [[-1.737, 0.968, -16.862], [-3.451, 2.788, -17.1], [-6.596, 3.783, -15.303], [-1.61, 4.75, -14.403], [-4.704, 3.983, -14.857], [-0.303, 2.003, -14.459], [-3.508, 5.1, -13.634], [-0.253, 0.177, -13.24], [-1.573, 2.874, -13.114], [-5.036, 2.663, -13.295], [-4.8, 0.758, -12.672], [-1.472, 1.146, -11.968], [-3.353, 3.518, -12.38], [-6.474, 3.807, -12.225], [-3.429, 1.796, -10.146], [-1.772, 4.626, -10.094], [-4.829, 4.712, -10.16], [0.214, 1.954, -10.034], [-3.246, 1.861, -8.18], [-1.632, 4.666, -8.141], [-4.856, 4.684, -8.177], [0.025, 1.876, -8.094], [-1.626, 2.786, -7.514], [-4.831, 2.83, -7.48], [-0.005, 5.596, -7.512], [-3.246, 0.004, -7.498], [-3.24, 0.002, -5.546], [-4.853, 2.811, -5.531], [-0.003, -0.004, -5.552], [-1.622, 2.802, -5.552], [-4.862, 4.681, -4.892], [-0.002, 1.866, -4.902], [-1.621, 4.67, -4.899], [-3.235, 1.869, -4.892], [-4.858, 4.675, -2.929], [0.0, 1.87, -2.929], [-1.619, 4.675, -2.929], [-3.239, 1.87, -2.929], [-3.239, 0.0, -2.296], [-4.858, 2.805, -2.296], [0.0, 0.0, -2.296], [-1.619, 2.805, -2.296], [-3.239, 0.0, -0.316], [-4.858, 2.805, -0.316], [0.0, 0.0, -0.316], [-1.619, 2.805, -0.316], [-4.858, 4.675, 0.316], [0.0, 1.87, 0.316], [-1.619, 4.675, 0.316], [-3.239, 1.87, 0.316], [-4.858, 4.675, 2.296], [0.0, 1.87, 2.296], [-1.619, 4.675, 2.296], [-3.239, 1.87, 2.296], [-3.239, 0.0, 2.929], [-4.858, 2.805, 2.929], [0.0, 0.0, 2.929], [-1.619, 2.805, 2.929], [-3.266, -0.051, 4.972], [-4.85, 2.855, 4.917], [-0.017, 0.065, 4.882], [-1.604, 2.768, 4.983], [-4.957, 4.693, 5.77], [0.077, 1.869, 5.792], [-1.581, 4.666, 5.303], [-3.273, 1.846, 5.307], [-6.228, -1.931, 7.899], [-4.822, 0.787, 7.898], [-1.363, 0.902, 8.176], [-3.114, -1.903, 8.558], [-4.701, 2.633, 8.746], [-1.405, 2.791, 8.714], [-3.072, 0.032, 8.696], [-6.337, -0.142, 8.878], [-4.786, 2.634, 10.697], [-1.348, 2.774, 10.703], [-3.086, 0.062, 10.728], [-6.303, -0.082, 10.804], [-3.098, 3.685, 11.062], [-1.435, 0.93, 11.393], [-6.258, 3.677, 11.491], [-4.71, 0.851, 11.542], [-3.185, 3.603, 12.993], [-1.494, 0.994, 13.371], [-6.281, 3.644, 13.458], [-4.671, 0.771, 13.561], [-2.98, -0.222, 13.783], [-1.572, 2.893, 13.867], [-4.632, 2.713, 14.019], [-0.015, -0.078, 14.264], [-1.883, -1.211, 15.161], [-4.33, 2.811, 15.999], [-6.249, 0.27, 16.266], [-3.666, 0.102, 16.908], [-0.269, 3.034, 17.102], [-2.065, -1.268, 18.541], [-1.978, 1.507, 18.509], [-5.14, -1.226, 18.927], [-5.112, 1.566, 18.886], [-0.255, 0.194, 20.662], [-3.478, 2.924, 20.581], [-2.877, 0.018, 21.373], [-0.757, 2.944, 20.836], [-6.39, -1.097, 23.07], [-5.013, 1.716, 22.484]]}, "structure_relaxed_in_r2scan": {"lattice_angstrom": [[0.0, 5.61, 0.0], [-6.478, 0.0, 0.0], [0.563, 0.653, 40.303]], "species": ["Ga", "Ga", "O", "Mg", "Mg", "Mg", "O", "O", "O", "O", "Mg", "Mg", "Mg", "Mg", "Zn", "Zn", "Zn", "Zn", "O", "O", "O", "O", "Zn", "Zn", "Zn", "Zn", "O", "O", "O", "O", "Zn", "Zn", "Zn", "Zn", "O", "O", "O", "O", "Zn", "Zn", "Zn", "Zn", "O", "O", "O", "O", "Zn", "Zn", "Zn", "Zn", "O", "O", "O", "O", "Zn", "Zn", "Zn", "Zn", "O", "O", "O", "O", "Zn", "Zn", "Zn", "Zn", "Zn", "Zn", "Zn", "Zn", "O", "O", "O", "O", "Zn", "Zn", "Zn", "Zn", "O", "O", "O", "O", "Mg", "Mg", "Mg", "Mg", "O", "O", "O", "O", "Mg", "Mg", "Mg", "Ga", "Ga", "Mg", "Mg", "Mg", "Mg", "Ga", "Ga", "Mg", "Mg", "Mg", "Mg"], "cartesian_positions_angstrom": [[-1.634, 1.048, -16.799], [-3.518, 2.725, -17.054], [-6.627, 3.784, -15.284], [-1.61, 4.767, -14.386], [-4.723, 3.983, -14.847], [-0.288, 2.011, -14.41], [-3.513, 5.08, -13.636], [-0.241, 0.18, -13.203], [-1.569, 2.879, -13.084], [-5.053, 2.673, -13.275], [-4.772, 0.767, -12.678], [-1.466, 1.166, -11.946], [-3.351, 3.518, -12.364], [-6.485, 3.83, -12.209], [-3.452, 1.742, -10.166], [-1.658, 4.656, -10.089], [-4.88, 4.709, -10.135], [0.207, 2.014, -10.009], [-3.261, 1.856, -8.191], [-1.641, 4.665, -8.117], [-4.859, 4.684, -8.159], [0.019, 1.879, -8.057], [-1.643, 2.783, -7.533], [-4.832, 2.827, -7.484], [-0.011, 5.598, -7.515], [-3.248, 0.007, -7.502], [-3.244, 0.002, -5.536], [-4.852, 2.81, -5.524], [-0.005, -0.006, -5.54], [-1.628, 2.799, -5.551], [-4.863, 4.682, -4.895], [-0.005, 1.869, -4.911], [-1.624, 4.667, -4.906], [-3.236, 1.869, -4.894], [-4.858, 4.675, -2.929], [0.0, 1.87, -2.929], [-1.619, 4.675, -2.929], [-3.239, 1.87, -2.929], [-3.239, 0.0, -2.296], [-4.858, 2.805, -2.296], [0.0, 0.0, -2.296], [-1.619, 2.805, -2.296], [-3.239, 0.0, -0.316], [-4.858, 2.805, -0.316], [0.0, 0.0, -0.316], [-1.619, 2.805, -0.316], [-4.858, 4.675, 0.316], [0.0, 1.87, 0.316], [-1.619, 4.675, 0.316], [-3.239, 1.87, 0.316], [-4.858, 4.675, 2.296], [0.0, 1.87, 2.296], [-1.619, 4.675, 2.296], [-3.239, 1.87, 2.296], [-3.239, 0.0, 2.929], [-4.858, 2.805, 2.929], [0.0, 0.0, 2.929], [-1.619, 2.805, 2.929], [-3.251, -0.021, 4.892], [-4.958, 2.837, 4.958], [0.018, 0.042, 4.878], [-1.72, 2.825, 4.901], [-4.888, 4.721, 5.811], [-0.112, 1.866, 5.814], [-1.582, 4.708, 5.28], [-3.349, 1.858, 5.358], [-6.172, -1.976, 7.986], [-4.648, 0.622, 7.928], [-1.228, 0.987, 7.999], [-3.038, -1.903, 8.579], [-4.615, 2.564, 8.68], [-1.336, 2.822, 8.817], [-2.887, 0.03, 8.747], [-6.257, -0.144, 8.851], [-4.756, 2.614, 10.646], [-1.317, 2.755, 10.758], [-3.005, 0.065, 10.726], [-6.26, -0.088, 10.77], [-3.086, 3.673, 11.069], [-1.367, 0.906, 11.447], [-6.198, 3.671, 11.489], [-4.655, 0.846, 11.525], [-3.18, 3.606, 12.993], [-1.472, 0.98, 13.403], [-6.266, 3.638, 13.449], [-4.65, 0.771, 13.53], [-2.971, -0.229, 13.807], [-1.558, 2.892, 13.837], [-4.621, 2.702, 14.019], [0.029, -0.09, 14.269], [-1.867, -1.242, 15.164], [-4.368, 2.788, 15.988], [-6.203, 0.244, 16.259], [-3.602, 0.114, 16.992], [-0.309, 3.004, 17.119], [-2.01, -1.252, 18.71], [-1.966, 1.518, 18.703], [-5.142, -1.25, 18.986], [-5.124, 1.54, 19.008], [-0.274, 0.162, 20.669], [-3.508, 2.946, 20.676], [-2.862, 0.075, 21.46], [-0.761, 2.946, 20.963], [-6.391, -1.066, 23.162], [-5.064, 1.717, 22.596]]}}, {"contact_face": "(110)", "contact_strains_percent": [6.3, -6.3], "area_angstrom2": 45.4, "formula": "Ga10Mg30O51Zn45", "electron_barrier_eV": -1.55, "hole_barrier_eV": 4.05, "interface_energy_J_per_m2": -3.82, "rough_electron_barrier_at_the_opposite_face_eV": 0.75, "depth_of_the_deepest_atom_whose_bonding_differs_from_the_bulks_angstrom": 5.4, "k_mesh": [6, 4, 1], "largest_force_eV_per_angstrom": 0.09, "relaxation_settled": true, "thickest_mixed_layer_angstrom": 4.2, "contact_atoms": 40, "contact_atoms_over_3.6_angstrom_from_the_semiconductors": 15, "structure_from_the_learned_potential": {"lattice_angstrom": [[0.0, 5.61, 0.0], [-8.097, -2.805, 0.0], [-1.528, -0.046, 42.088]], "species": ["Ga", "Mg", "Mg", "Mg", "Zn", "Mg", "O", "Ga", "O", "Mg", "Mg", "O", "Mg", "Mg", "O", "Zn", "O", "Mg", "Zn", "Zn", "Zn", "O", "O", "O", "O", "O", "Zn", "Zn", "Zn", "Zn", "Zn", "O", "O", "O", "O", "O", "Zn", "Zn", "Zn", "Zn", "Zn", "O", "O", "O", "O", "O", "Zn", "Zn", "Zn", "Zn", "Zn", "O", "O", "O", "O", "O", "Zn", "Zn", "Zn", "Zn", "Zn", "O", "O", "O", "O", "O", "Zn", "Zn", "Zn", "Zn", "Zn", "O", "O", "O", "O", "O", "Zn", "Zn", "Zn", "Zn", "Zn", "Zn", "Zn", "Zn", "O", "O", "O", "O", "O", "Zn", "Zn", "Zn", "Zn", "Zn", "O", "O", "O", "O", "Zn", "O", "Zn", "Mg", "Mg", "O", "Mg", "O", "O", "Mg", "O", "O", "Mg", "Mg", "Ga", "O", "Ga", "Mg", "Mg", "Mg", "Ga", "Mg", "Mg", "Ga", "Mg", "Mg", "Mg", "Ga", "Mg", "Mg", "Ga", "Mg", "Mg", "Mg", "Ga", "Mg", "Mg", "Ga"], "cartesian_positions_angstrom": [[-1.367, 0.941, -16.167], [-5.998, 1.88, -16.047], [-7.209, -1.064, -15.01], [-0.739, 4.059, -14.605], [-4.502, -1.253, -14.62], [-3.458, 1.726, -13.981], [0.025, 2.519, -13.347], [-5.873, 2.832, -13.275], [-1.674, 4.714, -13.082], [-0.617, 0.68, -12.603], [-6.311, 0.199, -12.384], [-2.502, 1.488, -12.226], [-1.444, 3.14, -12.008], [-3.295, -0.398, -12.046], [-4.834, 0.432, -11.039], [-6.817, 2.425, -10.203], [-2.868, 3.842, -10.686], [-3.629, 1.979, -10.422], [-7.921, -0.876, -9.974], [-5.144, -1.208, -10.022], [-1.13, 4.495, -9.838], [-3.266, 1.84, -8.398], [-6.475, 1.889, -8.206], [-4.86, -0.938, -8.109], [-1.584, 4.676, -7.997], [0.0, 1.889, -8.036], [-3.247, 0.035, -7.568], [-1.726, 2.742, -7.518], [-4.83, 2.768, -7.542], [-6.452, 0.064, -7.484], [-8.032, 2.814, -7.406], [-6.471, 0.009, -5.524], [-3.243, 0.006, -5.582], [-4.843, 2.797, -5.575], [0.007, 0.003, -5.468], [-1.644, 2.791, -5.556], [-0.007, 1.894, -4.901], [-4.848, -0.943, -4.916], [-6.454, 1.875, -4.887], [-1.639, 4.666, -4.916], [-3.247, 1.85, -4.892], [0.0, 1.87, -2.929], [-4.858, -0.935, -2.929], [-6.478, 1.87, -2.929], [-1.619, 4.675, -2.929], [-3.239, 1.87, -2.929], [-6.478, 0.0, -2.296], [-3.239, 0.0, -2.296], [-4.858, 2.805, -2.296], [0.0, 0.0, -2.296], [-1.619, 2.805, -2.296], [-6.478, 0.0, -0.316], [-3.239, 0.0, -0.316], [-4.858, 2.805, -0.316], [0.0, 0.0, -0.316], [-1.619, 2.805, -0.316], [0.0, 1.87, 0.316], [-4.858, -0.935, 0.316], [-6.478, 1.87, 0.316], [-1.619, 4.675, 0.316], [-3.239, 1.87, 0.316], [0.0, 1.87, 2.296], [-4.858, -0.935, 2.296], [-6.478, 1.87, 2.296], [-1.619, 4.675, 2.296], [-3.239, 1.87, 2.296], [-6.478, 0.0, 2.929], [-3.239, 0.0, 2.929], [-4.858, 2.805, 2.929], [0.0, 0.0, 2.929], [-1.619, 2.805, 2.929], [-6.482, 0.02, 4.941], [-3.248, -0.006, 4.968], [-4.831, 2.812, 4.906], [-0.042, 0.009, 4.905], [-1.613, 2.802, 4.967], [0.003, 1.866, 5.433], [-4.869, -0.936, 5.418], [-6.491, 1.92, 5.695], [-1.635, 4.662, 5.586], [-3.228, 1.858, 5.568], [-5.099, 2.748, 7.707], [-6.497, 0.191, 7.845], [-7.88, -2.863, 7.743], [-3.295, 1.93, 7.576], [-1.589, 4.73, 7.6], [-4.893, -0.938, 8.143], [-6.47, 1.888, 8.831], [-8.098, -0.933, 8.156], [-3.16, 0.098, 8.29], [-1.736, 2.891, 8.306], [-6.493, 1.895, 10.709], [-4.902, -1.027, 10.274], [-8.111, -1.009, 10.318], [-3.236, 0.03, 10.314], [-1.716, 2.798, 10.338], [-6.489, -0.083, 10.972], [-8.176, 2.83, 11.113], [-1.782, 4.594, 11.118], [-4.858, 2.88, 11.214], [-3.192, 1.783, 11.179], [-6.444, -0.018, 12.902], [-0.094, 5.574, 13.101], [-1.803, 4.551, 13.145], [-4.856, 2.82, 13.21], [-3.18, 1.741, 13.242], [-7.936, -1.012, 13.687], [-1.561, 2.728, 13.841], [-6.53, 1.811, 13.673], [-5.066, -0.983, 13.947], [-3.287, -0.078, 14.072], [-6.617, -1.184, 15.267], [-6.936, 1.67, 15.762], [-2.901, 0.25, 15.989], [-0.803, 3.093, 16.517], [-3.686, -0.867, 17.38], [-3.402, 1.978, 16.652], [-1.044, 0.272, 16.777], [-5.746, 3.029, 17.617], [-6.605, 0.183, 18.126], [-1.487, 3.134, 19.079], [-2.291, 0.319, 19.464], [-7.556, -2.531, 19.735], [-4.754, -0.937, 20.535], [-4.522, 1.858, 19.939], [-7.251, 0.304, 20.85], [-1.498, 4.498, 21.766], [-1.468, 1.688, 21.746], [-3.863, 3.077, 22.531], [-7.026, -0.612, 23.656], [-6.523, 2.21, 22.681], [-3.822, 0.293, 23.313], [-0.974, 0.354, 24.123], [-1.801, 3.195, 24.521], [-4.768, 3.092, 25.218], [-5.322, 0.232, 25.66]]}, "structure_relaxed_in_r2scan": {"lattice_angstrom": [[0.0, 5.61, 0.0], [-8.097, -2.805, 0.0], [-1.551, -0.024, 42.074]], "species": ["Ga", "Mg", "Mg", "Mg", "Zn", "Mg", "O", "Ga", "O", "Mg", "Mg", "O", "Mg", "Mg", "O", "Zn", "O", "Mg", "Zn", "Zn", "Zn", "O", "O", "O", "O", "O", "Zn", "Zn", "Zn", "Zn", "Zn", "O", "O", "O", "O", "O", "Zn", "Zn", "Zn", "Zn", "Zn", "O", "O", "O", "O", "O", "Zn", "Zn", "Zn", "Zn", "Zn", "O", "O", "O", "O", "O", "Zn", "Zn", "Zn", "Zn", "Zn", "O", "O", "O", "O", "O", "Zn", "Zn", "Zn", "Zn", "Zn", "O", "O", "O", "O", "O", "Zn", "Zn", "Zn", "Zn", "Zn", "Zn", "Zn", "Zn", "O", "O", "O", "O", "O", "Zn", "Zn", "Zn", "Zn", "Zn", "O", "O", "O", "O", "Zn", "O", "Zn", "Mg", "Mg", "O", "Mg", "O", "O", "Mg", "O", "O", "Mg", "Mg", "Ga", "O", "Ga", "Mg", "Mg", "Mg", "Ga", "Mg", "Mg", "Ga", "Mg", "Mg", "Mg", "Ga", "Mg", "Mg", "Ga", "Mg", "Mg", "Mg", "Ga", "Mg", "Mg", "Ga"], "cartesian_positions_angstrom": [[-1.369, 0.884, -16.148], [-5.963, 1.881, -16.07], [-7.23, -1.082, -15.0], [-0.728, 4.058, -14.592], [-4.534, -1.271, -14.639], [-3.438, 1.716, -14.006], [0.038, 2.516, -13.322], [-5.882, 2.801, -13.323], [-1.668, 4.707, -13.078], [-0.624, 0.667, -12.544], [-6.337, 0.216, -12.335], [-2.521, 1.494, -12.236], [-1.434, 3.133, -11.99], [-3.289, -0.4, -12.048], [-4.827, 0.431, -11.037], [-6.714, 2.477, -10.185], [-2.838, 3.862, -10.667], [-3.612, 1.991, -10.428], [-8.03, -0.925, -9.957], [-5.119, -1.206, -10.016], [-1.1, 4.653, -9.882], [-3.263, 1.842, -8.395], [-6.483, 1.88, -8.171], [-4.855, -0.93, -8.081], [-1.579, 4.676, -8.003], [-0.009, 1.878, -8.006], [-3.235, 0.037, -7.578], [-1.721, 2.761, -7.54], [-4.834, 2.769, -7.559], [-6.464, 0.046, -7.492], [-8.038, 2.804, -7.399], [-6.471, 0.007, -5.515], [-3.239, 0.01, -5.573], [-4.842, 2.796, -5.574], [0.011, 0.001, -5.452], [-1.647, 2.794, -5.555], [-0.011, 1.896, -4.911], [-4.845, -0.942, -4.929], [-6.448, 1.873, -4.895], [-1.638, 4.667, -4.922], [-3.245, 1.855, -4.9], [0.0, 1.87, -2.929], [-4.858, -0.935, -2.929], [-6.478, 1.87, -2.929], [-1.619, 4.675, -2.929], [-3.239, 1.87, -2.929], [-6.478, 0.0, -2.296], [-3.239, 0.0, -2.296], [-4.858, 2.805, -2.296], [0.0, 0.0, -2.296], [-1.619, 2.805, -2.296], [-6.478, 0.0, -0.316], [-3.239, 0.0, -0.316], [-4.858, 2.805, -0.316], [0.0, 0.0, -0.316], [-1.619, 2.805, -0.316], [0.0, 1.87, 0.316], [-4.858, -0.935, 0.316], [-6.478, 1.87, 0.316], [-1.619, 4.675, 0.316], [-3.239, 1.87, 0.316], [0.0, 1.87, 2.296], [-4.858, -0.935, 2.296], [-6.478, 1.87, 2.296], [-1.619, 4.675, 2.296], [-3.239, 1.87, 2.296], [-6.478, 0.0, 2.929], [-3.239, 0.0, 2.929], [-4.858, 2.805, 2.929], [0.0, 0.0, 2.929], [-1.619, 2.805, 2.929], [-6.487, -0.009, 4.924], [-3.245, -0.012, 4.96], [-4.854, 2.792, 4.928], [-0.02, -0.018, 4.927], [-1.624, 2.797, 4.958], [-0.013, 1.853, 5.396], [-4.863, -0.946, 5.404], [-6.488, 1.865, 5.71], [-1.636, 4.657, 5.594], [-3.234, 1.853, 5.579], [-5.052, 2.748, 7.751], [-6.488, 0.216, 7.811], [-7.919, -2.855, 7.794], [-3.274, 1.919, 7.585], [-1.595, 4.719, 7.605], [-4.898, -0.937, 8.154], [-6.469, 1.916, 8.812], [-8.07, -0.927, 8.179], [-3.158, 0.092, 8.308], [-1.722, 2.885, 8.328], [-6.49, 1.915, 10.713], [-4.899, -1.01, 10.286], [-8.098, -0.993, 10.336], [-3.23, 0.041, 10.314], [-1.708, 2.81, 10.342], [-6.481, -0.061, 10.973], [-8.175, 2.84, 11.113], [-1.784, 4.602, 11.142], [-4.848, 2.886, 11.202], [-3.176, 1.789, 11.201], [-6.44, -0.007, 12.912], [-0.092, 5.58, 13.109], [-1.797, 4.551, 13.148], [-4.844, 2.825, 13.205], [-3.171, 1.742, 13.232], [-7.933, -1.004, 13.68], [-1.559, 2.729, 13.857], [-6.519, 1.828, 13.648], [-5.058, -0.979, 13.925], [-3.284, -0.073, 14.079], [-6.597, -1.177, 15.27], [-6.92, 1.649, 15.742], [-2.913, 0.246, 15.99], [-0.813, 3.107, 16.512], [-3.677, -0.892, 17.375], [-3.414, 1.932, 16.758], [-1.046, 0.269, 16.791], [-5.768, 3.04, 17.598], [-6.595, 0.194, 18.131], [-1.484, 3.136, 19.086], [-2.282, 0.319, 19.442], [-7.556, -2.535, 19.745], [-4.743, -0.918, 20.552], [-4.496, 1.872, 19.938], [-7.236, 0.302, 20.894], [-1.524, 4.51, 21.759], [-1.484, 1.686, 21.737], [-3.855, 3.059, 22.486], [-7.042, -0.606, 23.709], [-6.511, 2.225, 22.678], [-3.845, 0.302, 23.316], [-0.984, 0.362, 24.113], [-1.796, 3.188, 24.51], [-4.769, 3.103, 25.187], [-5.33, 0.234, 25.666]]}}], "notes_on_the_results": {"notes": ["in cells 1 and 2 one or more of the contact's atoms have at least four O neighbours, as in their oxide, which the mixed layer's thickness can miss; the barrier is that of this reacted interface", "in cells 1 and 2 the two interfaces together hold much more O than the semiconductor's formula gives, as the search could add and remove atoms; a real contact with less O to draw on could have another barrier", "at electron barriers under 0.37 eV the Fermi level is inside r²SCAN's own conduction band, whose electrons may hold the barrier up", "in all of its cells the two crystals have mixed, so the interface isn't abrupt: the barrier there is that of the mixed layer found, and not of the contact's own crystal and face, and the interface energy includes the heat of that reaction, as far as this thin cell and short search let it go", "the search could add or remove atoms at the chemical potentials given, as if from a reservoir, and the interface energy includes what that gained; had the two crystals been their only source, with pure elements left over, the same cells would give −2.27 J/m², or less if those elements reacted in turn"]}, "run_times": ["structure search with the learned potential PET-MAD, 2 runs (105 to 136 atoms): 459 to 529 s each on 16 vCPUs (Intel Xeon).", "r²SCAN relaxation in our DFT code, 2 runs (105 to 136 atoms): 73 to 169 s each on 16 vCPUs (Intel Xeon).", "r²SCAN single point in our DFT code (105 atoms): 384 s on 16 vCPUs (Intel Xeon).", "r²SCAN single point in our DFT code (136 atoms): 245 s on 16 vCPUs (Intel Xeon)."]}